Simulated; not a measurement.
{"material": "amorphous SiO₂/largely crystalline HfO₂ with an oxide layer of 75% P and 25% Nb", "family": "dipole layers between amorphous silica and largely crystalline hafnia", "design": {"dopant": "Nb", "codopant": "P", "share": 75}, "added_cations_1e14_per_cm2": {"Nb": 1.81, "P": 5.44}, "method": "Learned potentials made this structure. NEP89 quenched the two films, and PET-MAD relaxed them, and then, with every mass set to 25 u, melted the middle of the stack at 5000 K, held it at 3200 K for 4.5 ps, cooled it to 1400 K in 9 ps and then to 100 K, and relaxed it. r²SCAN at 500 eV (PAW, Γ point, dipole correction) then relaxed it for up to 12 steps, towards 0.12 eV/Å. Atoms tagged 0 stayed where the potentials put them, and those tagged 2 moved as one body. The undoped stacks' and crystalline oxides' values were calculated beforehand in the DFT code, with the same PAW files. A threshold shift is the vacuum step of a blank, which is the same stack with a layer of HfO₂, less this stack's. Each film's order is measured by the strongest Bragg peak of its outermost 12 cations, which is 1 in a perfect crystal. With only that many atoms, even a glass has a sizeable peak by chance. They are mostly atoms that are held during the melt, so either film can be less ordered nearer the layer. A cell counts only if a chain of bonds to oxygen joins the silica to the hafnia. By our own rule, a bond is within 1.25 times the sum of two covalent radii, or 3.1 Å for Ag, Cd, Hg, Tl, Pb, Bi and Po. This test wasn't applied to the blank's cells, or to those of the check against measurements. In trials with P alone, no chain of bonds joined the silica to the hafnia in 3 of 16 cells. The shift of such a cell is that of two separate faces with the oxide between them, and not of a bonded gate stack.", "check_against_measurements": "This method missed its check: for six elements, differences between mean shifts were 0.32 V off, where 0.25 was allowed and predicting no change gives 0.44. That supports a large change's direction, and not its size. The other quantities are unchecked. No measured shift was compared for Nb. No measured shift was compared for P.", "limits": "There is no silicon channel, gate metal or fixed charge, and the layer was put at the interface by hand. The potentials have no explicit long-range electrostatics. PET-MAD's energies favour large dipoles more than r²SCAN's do, so it probably exaggerates differences between layers. The slab's free faces can set its gap. The melt's height is fixed by an assumed volume for each oxide, which the added thickness mostly repeats.", "zero_of_the_shifts": "The blank only adds HfO₂ to HfO₂, which should shift nothing, yet its vacuum step lies 0.26 ± 0.05 V from that of the stack with no layer, for an unknown cause. So the zero of these shifts is unsure by about that much, and those from the blank were mostly more negative than the measured ones.", "threshold_shift_of_all_cells_V": {"mean": -0.595, "standard_error": 0.086, "cells": 114, "mean_from_the_stack_with_no_layer": -0.318}, "r2SCAN": {"vacuum_step_hafnia_less_silica_eV": -0.013, "slab_gap_eV": 1.697, "highest_filled_state_shares": {"O": 0.94, "Si": 0.0, "Hf": 0.06, "P": 0.0, "Nb": 0.0}, "lowest_empty_state_shares": {"O": 0.3, "Si": 0.02, "Hf": 0.0, "P": 0.0, "Nb": 0.67}, "threshold_shift_V": -1.932, "largest_force_left_eV_per_angstrom": 0.046, "dopants": {"Nb": {"effective_coordination_number": 4.44, "oxygen_bond_angstrom": 1.909, "share_of_its_oxygens_on_Si": 0.33, "share_of_its_oxygens_on_Hf": 0.22}, "P": {"effective_coordination_number": 3.91, "oxygen_bond_angstrom": 1.538, "share_of_its_oxygens_on_Si": 0.17, "share_of_its_oxygens_on_Hf": 0.62}}, "strongest_Bragg_peak_of_the_outermost": {"Hf": 1.0, "Si": 0.68}, "fewest_bonds_to_cut_to_part_the_films": 4, "Si_O_Si_bridges": 44, "oxygens_on_one_Si": 8, "O_O_bonds": 0}, "structure_from_the_learned_potentials": {"cell_angstrom": [10.5, 10.5, 30.0], "elements": "O O O O O Si Si O Si Si Si Si O O O O O O Si O O O Si O Si Si O Si Si O O O O O O Si O O O O Si O O O O Si Si Si O O O Si Si Si O O O O O O O Si O O O Si O O Si Si O O Hf Hf O Hf Hf O Hf O O O O O Hf O O O O Hf O O Hf Hf Hf Hf Hf O Hf O O Hf Hf O O O O O O O O Hf O O Hf O Hf O O O O O Hf O O Hf O O O O O Hf O O O O Hf O Hf O O O Hf O O O P O O O O P Nb O P O P O O O O O O O P P O O O O O Nb", "tags": "1110001010101101001111000100110001011100111010110101001111011100011100002121211222111211111221211111222121112222222222212111111221222111211212221111111111111111111111111111", "positions_angstrom": [[7.251, 0.8, 9.491], [0.968, 8.009, 9.274], [10.15, 8.887, 12.456], [3.056, 2.138, 5.177], [9.836, 2.84, 7.469], [6.588, 8.017, 8.426], [9.064, 7.927, 13.194], [6.633, 6.939, 7.222], [2.582, 8.196, 9.122], [5.746, 5.693, 6.734], [7.145, 4.015, 12.278], [9.728, 3.36, 5.915], [9.205, 9.901, 10.324], [4.304, 0.714, 13.691], [7.892, 8.933, 8.272], [2.85, 0.534, 11.276], [4.562, 0.267, 6.344], [6.863, 2.815, 7.41], [7.775, 6.699, 10.779], [1.84, 2.911, 11.615], [0.796, 2.3, 16.615], [6.555, 7.311, 9.892], [1.737, 2.535, 6.01], [1.404, 1.349, 7.086], [3.181, 6.99, 6.59], [0.177, 6.621, 9.636], [0.522, 5.616, 8.419], [4.098, 9.515, 7.211], [9.7, 10.266, 11.777], [4.09, 8.985, 12.602], [2.936, 9.624, 8.362], [5.341, 8.984, 8.1], [10.031, 4.957, 6.04], [0.363, 0.825, 11.903], [1.696, 6.51, 6.188], [1.522, 1.457, 10.982], [0.664, 6.038, 11.074], [1.976, 7.284, 12.929], [3.284, 7.019, 8.224], [5.412, 4.876, 8.095], [4.138, 0.079, 12.188], [0.826, 1.591, 9.521], [7.593, 5.151, 11.197], [1.871, 3.975, 6.779], [3.36, 3.952, 13.453], [6.883, 3.196, 5.815], [0.779, 6.208, 12.684], [1.853, 3.442, 13.142], [3.531, 8.483, 6.088], [1.269, 2.275, 14.127], [0.426, 2.668, 5.054], [3.361, 7.606, 12.141], [5.512, 3.273, 8.21], [0.095, 1.511, 8.042], [9.09, 6.846, 9.835], [7.866, 7.579, 12.16], [0.965, 4.748, 13.323], [9.934, 6.623, 13.497], [6.562, 4.777, 5.685], [5.449, 0.566, 11.362], [6.874, 0.407, 15.168], [8.394, 10.275, 8.987], [9.449, 0.382, 7.944], [4.343, 6.039, 6.01], [8.344, 2.953, 5.207], [6.372, 1.643, 10.563], [5.487, 2.709, 9.716], [3.188, 7.906, 10.577], [0.892, 5.282, 6.88], [4.426, 1.811, 5.968], [4.299, 2.592, 7.391], [5.72, 2.302, 5.12], [7.396, 1.837, 24.515], [0.412, 4.172, 20.235], [2.143, 0.694, 24.935], [10.096, 7.582, 20.985], [3.895, 1.844, 24.515], [5.681, 6.883, 20.64], [8.383, 4.207, 15.648], [2.14, 5.947, 24.943], [0.393, 3.097, 22.936], [9.143, 8.387, 24.884], [5.293, 1.804, 21.071], [2.209, 9.227, 17.824], [3.392, 1.816, 20.757], [5.648, 0.693, 24.938], [3.22, 0.856, 16.229], [0.027, 0.272, 15.137], [9.63, 3.157, 18.911], [7.223, 1.396, 21.026], [3.847, 3.154, 16.979], [0.39, 5.622, 23.128], [3.891, 7.097, 24.513], [0.265, 0.659, 20.755], [9.144, 9.755, 23.406], [3.956, 5.611, 20.846], [7.319, 5.373, 20.62], [3.47, 1.352, 18.758], [0.494, 6.12, 17.541], [9.186, 4.795, 21.309], [9.141, 5.945, 24.946], [0.392, 1.84, 24.516], [5.644, 9.758, 23.41], [2.23, 0.206, 21.322], [5.643, 5.949, 24.942], [9.499, 9.511, 21.256], [3.369, 6.581, 19.203], [4.88, 8.95, 18.836], [7.396, 0.372, 23.118], [5.642, 3.135, 24.89], [9.144, 3.132, 24.898], [2.142, 9.761, 23.406], [2.14, 8.388, 24.878], [0.392, 8.348, 22.926], [7.394, 7.094, 24.515], [0.392, 0.375, 23.12], [9.143, 4.504, 23.423], [7.402, 3.095, 22.937], [5.639, 8.39, 24.884], [5.523, 4.177, 12.47], [3.894, 8.349, 22.926], [9.211, 1.662, 21.352], [3.336, 4.862, 17.925], [2.05, 4.969, 21.339], [1.446, 4.491, 18.386], [6.517, 8.452, 19.821], [2.352, 6.429, 16.859], [7.398, 8.344, 22.928], [3.892, 5.621, 23.13], [3.854, 3.996, 19.657], [3.896, 0.375, 23.122], [5.643, 4.509, 23.42], [2.145, 3.135, 24.89], [9.96, 5.139, 16.188], [6.473, 9.993, 20.998], [5.374, 1.172, 17.057], [0.391, 7.096, 24.512], [5.649, 4.581, 21.412], [3.765, 7.961, 17.66], [9.142, 0.688, 24.936], [10.496, 6.134, 19.526], [7.395, 5.621, 23.129], [2.14, 4.508, 23.419], [3.895, 3.097, 22.933], [1.043, 8.485, 19.906], [8.493, 0.369, 12.747], [4.534, 4.997, 13.352], [9.31, 2.241, 14.961], [7.296, 5.834, 16.167], [4.978, 5.428, 14.666], [5.109, 6.255, 17.323], [3.924, 1.683, 17.362], [4.876, 0.115, 15.43], [0.227, 10.497, 18.774], [8.193, 2.689, 18.69], [8.558, 8.776, 14.495], [0.841, 9.127, 18.496], [7.107, 5.462, 18.604], [4.555, 8.916, 15.87], [7.333, 3.321, 19.842], [7.056, 7.805, 17.788], [8.22, 7.277, 20.43], [7.284, 2.546, 11.569], [4.193, 6.202, 12.366], [0.325, 1.821, 15.329], [6.665, 6.373, 17.452], [1.395, 2.419, 20.422], [10.484, 8.163, 17.651], [7.897, 1.205, 18.972], [7.791, 3.087, 17.247], [7.863, 4.149, 13.696], [8.592, 0.19, 14.585]]}, "structure_after_r2SCAN": {"cell_angstrom": [10.5, 10.5, 30.0], "elements": "O O O O O Si Si O Si Si Si Si O O O O O O Si O O O Si O Si Si O Si Si O O O O O O Si O O O O Si O O O O Si Si Si O O O Si Si Si O O O O O O O Si O O O Si O O Si Si O O Hf Hf O Hf Hf O Hf O O O O O Hf O O O O Hf O O Hf Hf Hf Hf Hf O Hf O O Hf Hf O O O O O O O O Hf O O Hf O Hf O O O O O Hf O O Hf O O O O O Hf O O O O Hf O Hf O O O Hf O O O P O O O O P Nb O P O P O O O O O O O P P O O O O O Nb", "tags": "1110001010101101001111000100110001011100111010110101001111011100011100002121211222111211111221211111222121112222222222212111111221222111211212221111111111111111111111111111", "positions_angstrom": [[7.26, 0.832, 9.425], [0.938, 8.033, 9.192], [10.155, 8.896, 12.411], [3.056, 2.138, 5.177], [9.836, 2.84, 7.469], [6.588, 8.017, 8.426], [9.057, 7.977, 13.183], [6.633, 6.939, 7.222], [2.556, 8.201, 9.104], [5.746, 5.693, 6.734], [7.129, 4.044, 12.191], [9.728, 3.36, 5.915], [9.198, 9.951, 10.332], [4.289, 0.875, 13.531], [7.892, 8.933, 8.272], [2.918, 0.569, 11.128], [4.562, 0.267, 6.344], [6.863, 2.815, 7.41], [7.772, 6.722, 10.758], [1.891, 2.932, 11.57], [0.815, 2.509, 16.543], [6.537, 7.338, 9.894], [1.737, 2.535, 6.01], [1.404, 1.349, 7.086], [3.181, 6.99, 6.59], [0.157, 6.656, 9.606], [0.522, 5.616, 8.419], [4.098, 9.515, 7.211], [9.745, 10.303, 11.773], [4.083, 9.037, 12.542], [2.936, 9.624, 8.362], [5.341, 8.984, 8.1], [10.031, 4.957, 6.04], [0.472, 0.789, 11.865], [1.696, 6.51, 6.188], [1.577, 1.483, 10.933], [0.654, 6.122, 11.05], [1.986, 7.306, 12.939], [3.284, 7.019, 8.224], [5.412, 4.876, 8.095], [4.162, 0.118, 12.098], [0.819, 1.637, 9.505], [7.581, 5.162, 11.094], [1.871, 3.975, 6.779], [3.354, 4.051, 13.41], [6.883, 3.196, 5.815], [0.77, 6.259, 12.664], [1.868, 3.489, 13.09], [3.531, 8.483, 6.088], [1.27, 2.336, 14.06], [0.426, 2.668, 5.054], [3.351, 7.647, 12.127], [5.512, 3.273, 8.21], [0.095, 1.511, 8.042], [9.071, 6.879, 9.79], [7.873, 7.589, 12.14], [0.941, 4.773, 13.23], [9.929, 6.669, 13.482], [6.562, 4.777, 5.685], [5.51, 0.512, 11.282], [6.878, 0.575, 15.056], [8.396, 10.278, 8.984], [9.449, 0.382, 7.944], [4.343, 6.039, 6.01], [8.344, 2.953, 5.207], [6.389, 1.641, 10.524], [5.472, 2.704, 9.706], [3.115, 7.926, 10.568], [0.892, 5.282, 6.88], [4.426, 1.811, 5.968], [4.299, 2.592, 7.391], [5.72, 2.302, 5.12], [7.376, 2.208, 24.291], [0.403, 4.517, 20.037], [2.124, 1.065, 24.71], [10.076, 7.94, 20.773], [3.876, 2.215, 24.291], [5.667, 7.257, 20.418], [8.381, 4.466, 15.53], [2.121, 6.318, 24.718], [0.373, 3.468, 22.712], [9.124, 8.758, 24.66], [5.281, 2.145, 20.884], [2.195, 9.567, 17.607], [3.381, 2.177, 20.601], [5.628, 1.064, 24.714], [3.234, 1.133, 16.078], [0.041, 0.407, 15.146], [9.602, 3.519, 18.704], [7.21, 1.742, 20.854], [3.816, 3.46, 16.763], [0.371, 5.993, 22.904], [3.871, 7.468, 24.288], [0.251, 1.017, 20.531], [9.124, 10.126, 23.182], [3.95, 5.968, 20.637], [7.308, 5.729, 20.41], [3.473, 1.702, 18.589], [0.495, 6.45, 17.344], [9.178, 5.167, 21.089], [9.121, 6.316, 24.721], [0.373, 2.211, 24.291], [5.625, 10.129, 23.185], [2.205, 0.552, 21.104], [5.623, 6.32, 24.718], [9.478, 9.86, 21.017], [3.356, 6.921, 18.985], [4.89, 9.306, 18.599], [7.376, 0.743, 22.893], [5.623, 3.506, 24.665], [9.124, 3.503, 24.674], [2.123, 10.132, 23.182], [2.12, 8.759, 24.654], [0.373, 8.719, 22.701], [7.374, 7.465, 24.29], [0.373, 0.746, 22.896], [9.123, 4.875, 23.199], [7.383, 3.466, 22.712], [5.62, 8.761, 24.66], [5.499, 4.196, 12.356], [3.874, 8.72, 22.702], [9.206, 2.018, 21.148], [3.331, 5.181, 17.712], [2.039, 5.317, 21.116], [1.445, 4.837, 18.187], [6.521, 8.806, 19.599], [2.344, 6.749, 16.64], [7.378, 8.715, 22.704], [3.872, 5.992, 22.905], [3.862, 4.358, 19.442], [3.877, 0.746, 22.898], [5.624, 4.88, 23.196], [2.125, 3.506, 24.666], [9.967, 5.378, 16.046], [6.46, 10.334, 20.784], [5.377, 1.505, 16.9], [0.372, 7.467, 24.288], [5.632, 4.95, 21.19], [3.745, 8.287, 17.485], [9.122, 1.06, 24.712], [10.487, 6.484, 19.313], [7.375, 5.992, 22.904], [2.121, 4.879, 23.194], [3.875, 3.468, 22.709], [1.022, 8.83, 19.68], [8.589, 0.458, 12.744], [4.559, 5.044, 13.266], [9.315, 2.376, 14.915], [7.313, 6.124, 15.963], [5.073, 5.471, 14.555], [5.103, 6.592, 17.086], [3.924, 2.005, 17.192], [4.884, 0.385, 15.305], [0.195, 10.831, 18.535], [8.174, 3.023, 18.528], [8.576, 8.875, 14.449], [0.823, 9.468, 18.271], [7.078, 5.8, 18.397], [4.565, 9.183, 15.683], [7.318, 3.664, 19.664], [7.066, 8.13, 17.538], [8.215, 7.625, 20.192], [7.29, 2.56, 11.517], [4.205, 6.253, 12.292], [0.316, 1.967, 15.295], [6.656, 6.699, 17.229], [1.382, 2.765, 20.19], [10.475, 8.5, 17.421], [7.899, 1.538, 18.796], [7.729, 3.402, 17.09], [7.855, 4.24, 13.584], [8.62, 0.292, 14.592]]}, "notes_on_the_results": {"note": "This is one small cell. Its step scatters from cell to cell by 0.6 to 1.2 V, depending on the layer, so only the mean of many is a prediction. A state's shares are as the DFT code divides it among the atoms, and another division would give other shares. In 30 of the 114 cells in the mean, cutting 3 bonds or fewer would part the two films. The other 84 have a mean shift of −0.62 ± 0.10 V."}, "run_times": ["melt and quench of 2 cells with the learned potential PET-MAD, 64 runs (172 atoms): 2,128 to 6,033 s each on 4 vCPUs (AMD EPYC, Intel Xeon).", "r²SCAN relaxation, 127 runs (172 atoms): 105 to 955 s each on 16 vCPUs (AMD EPYC, Intel Xeon).", "HSE06 single point, 3 runs (172 atoms): 422 to 523 s each on 16 vCPUs (AMD EPYC, Intel Xeon)."]}